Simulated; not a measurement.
{"series": "the step X–H + H in a bond of the channel → bare X + H₂, in a cell of charge −1 (X is the site's own atom), at the dangling bonds in a stack of Al₂O₃ on cation-terminated In₀.₅Ga₀.₅As(001)", "what_changes": "the site", "about": "These values are gathered from the members' own records, and the series may have further members that aren't given here. A pair of members is compared in the methods that have both. The methods disagree on it if two put it in opposite orders, each by more than any stated margin, and it's otherwise too close to tell if one is within that margin. Signs are counted likewise. A percentage is null where the mean size is within the margin. Agreement between methods doesn't show that they're right.", "quantities": [{"quantity": "the barrier from the start, in eV", "methods_and_checks": ["Plane-wave PAW DFT, with waves that fade out about a cutoff of 510 eV and end at 561, the one k-point (¼, ¼, ¼) and 0.01 eV of Gaussian smearing. A learned potential proposed each route, and r²SCAN and HSE06 each relaxed its ends and its elastic band, unless a member's note says otherwise. The other hybrids are single points on HSE06's path, and the other functionals on r²SCAN's. Each member has its own lowest route, so the partner atoms can differ, as well as what the series changes. A route has a start and an end. Each is this route's own local minimum, with the reactants or the products side by side, and their lowest form can lie well under it. A site alone was relaxed once from the clean stack's structure, with no search for lower forms. Against 10 measured activation energies of H₂'s reaction with dangling bonds and of the H's loss, with zero-point terms, HSE06 was 0.35 eV off on average (16% of their size). That missed our marks, but beat predicting no change between like cases. The others' mean misses were: HISS 0.36 eV (17%), r²SCAN 0.39 eV (18%). At the Si and Ge of a channel, its barriers counted from H₂ in the gas were on average 0.33 eV too low (21%), and its energies to free an H atom 0.48 eV too high (18%). Some of the measured barriers count from H₂ dissolved in the oxide, which could move that first error by 0.1 eV (6%) either way. Those are all in Si, SiGe, SiC or SiO₂, and no other material's, passivant's or step's energy was checked. For Al₂O₃ on cation-terminated In₀.₅Ga₀.₅As(001), the HSE06 barrier for holes from In₀.₅Ga₀.₅As into amorphous Al₂O₃, as a mean over its interfaces, is 0.50 eV (19%) under one laboratory's measurement. For Al₂O₃ on cation-terminated In₀.₅Ga₀.₅As(001), the HSE06 barrier for electrons from the valence edge of In₀.₅Ga₀.₅As into amorphous Al₂O₃, as a mean over its interfaces, is 0.08 eV (2%) under the median of 2 laboratories' measurements. On Al₂O₃ on cation-terminated In₀.₅Ga₀.₅As(001): The disorder of so small a cell leaves a built-in field of about 0.5 V/nm in the film, in HSE06, which shifts its levels with depth."], "members": [{"member": "a dangling bond on Ga, backed by two As and one O, at H114, 0.5 Å into the In₀.₅Ga₀.₅As from interface 1, the upper cation-terminated (001) face of In₀.₅Ga₀.₅As under Al₂O₃", "note": "In HSE06 and r²SCAN H264 starts on In99 alone, and not midway in a bond.", "HSE06": 0.5, "HISS": 0.72, "r²SCAN": 0.38}, {"member": "a dangling bond on Ga, backed by two As and one O, at H122, 0.5 Å into the In₀.₅Ga₀.₅As from interface 2, the lower cation-terminated (001) face of In₀.₅Ga₀.₅As under Al₂O₃", "note": "In HSE06 and r²SCAN H264 starts on In7 alone, and not midway in a bond. The two paths differ in whether In7–O117 changes, so some of the functionals' spread may come from that.", "HSE06": 0.83, "HISS": 1.12, "r²SCAN": 0.7}], "agreement": {"margin": 0.05, "all methods": {"on_each_member's_sign": {"agree": 2, "disagree": 0}, "on_each_pair's_order": {"agree": 1, "disagree": 0}}, "HISS against HSE06": {"on_each_member's_sign": {"agree": 2, "disagree": 0}, "on_each_pair's_order": {"agree": 1, "disagree": 0}, "mean_difference": 0.255, "mean_absolute_difference_as_percent_of_the_mean_size": 38.3, "mean_absolute_difference_in_changes_between_members_as_percent_of_their_mean_size": 21.2}, "r²SCAN against HSE06": {"on_each_member's_sign": {"agree": 2, "disagree": 0}, "on_each_pair's_order": {"agree": 1, "disagree": 0}, "mean_difference": -0.125, "mean_absolute_difference_as_percent_of_the_mean_size": 18.8, "mean_absolute_difference_in_changes_between_members_as_percent_of_their_mean_size": 3.0}}}, {"quantity": "the reverse barrier, in eV", "methods_and_checks": ["Plane-wave PAW DFT, with waves that fade out about a cutoff of 510 eV and end at 561, the one k-point (¼, ¼, ¼) and 0.01 eV of Gaussian smearing. A learned potential proposed each route, and r²SCAN and HSE06 each relaxed its ends and its elastic band, unless a member's note says otherwise. The other hybrids are single points on HSE06's path, and the other functionals on r²SCAN's. Each member has its own lowest route, so the partner atoms can differ, as well as what the series changes. A route has a start and an end. Each is this route's own local minimum, with the reactants or the products side by side, and their lowest form can lie well under it. A site alone was relaxed once from the clean stack's structure, with no search for lower forms. Against 10 measured activation energies of H₂'s reaction with dangling bonds and of the H's loss, with zero-point terms, HSE06 was 0.35 eV off on average (16% of their size). That missed our marks, but beat predicting no change between like cases. The others' mean misses were: HISS 0.36 eV (17%), r²SCAN 0.39 eV (18%). At the Si and Ge of a channel, its barriers counted from H₂ in the gas were on average 0.33 eV too low (21%), and its energies to free an H atom 0.48 eV too high (18%). Some of the measured barriers count from H₂ dissolved in the oxide, which could move that first error by 0.1 eV (6%) either way. Those are all in Si, SiGe, SiC or SiO₂, and no other material's, passivant's or step's energy was checked. For Al₂O₃ on cation-terminated In₀.₅Ga₀.₅As(001), the HSE06 barrier for holes from In₀.₅Ga₀.₅As into amorphous Al₂O₃, as a mean over its interfaces, is 0.50 eV (19%) under one laboratory's measurement. For Al₂O₃ on cation-terminated In₀.₅Ga₀.₅As(001), the HSE06 barrier for electrons from the valence edge of In₀.₅Ga₀.₅As into amorphous Al₂O₃, as a mean over its interfaces, is 0.08 eV (2%) under the median of 2 laboratories' measurements. On Al₂O₃ on cation-terminated In₀.₅Ga₀.₅As(001): The disorder of so small a cell leaves a built-in field of about 0.5 V/nm in the film, in HSE06, which shifts its levels with depth."], "members": [{"member": "a dangling bond on Ga, backed by two As and one O, at H114, 0.5 Å into the In₀.₅Ga₀.₅As from interface 1, the upper cation-terminated (001) face of In₀.₅Ga₀.₅As under Al₂O₃", "note": "In HSE06 and r²SCAN H264 starts on In99 alone, and not midway in a bond.", "HSE06": 0.32, "HISS": 0.36, "r²SCAN": 0.27}, {"member": "a dangling bond on Ga, backed by two As and one O, at H122, 0.5 Å into the In₀.₅Ga₀.₅As from interface 2, the lower cation-terminated (001) face of In₀.₅Ga₀.₅As under Al₂O₃", "note": "In HSE06 and r²SCAN H264 starts on In7 alone, and not midway in a bond. The two paths differ in whether In7–O117 changes, so some of the functionals' spread may come from that.", "HSE06": 0.69, "HISS": 0.73, "r²SCAN": 0.59}], "agreement": {"margin": 0.05, "all methods": {"on_each_member's_sign": {"agree": 2, "disagree": 0}, "on_each_pair's_order": {"agree": 1, "disagree": 0}}, "HISS against HSE06": {"on_each_member's_sign": {"agree": 2, "disagree": 0}, "on_each_pair's_order": {"agree": 1, "disagree": 0}, "mean_difference": 0.04, "mean_absolute_difference_as_percent_of_the_mean_size": 7.9, "mean_absolute_difference_in_changes_between_members_as_percent_of_their_mean_size": 0.0}, "r²SCAN against HSE06": {"on_each_member's_sign": {"agree": 2, "disagree": 0}, "on_each_pair's_order": {"agree": 1, "disagree": 0}, "mean_difference": -0.075, "mean_absolute_difference_as_percent_of_the_mean_size": 14.9, "mean_absolute_difference_in_changes_between_members_as_percent_of_their_mean_size": 13.5}}}, {"quantity": "the reaction energy, in eV", "methods_and_checks": ["Plane-wave PAW DFT, with waves that fade out about a cutoff of 510 eV and end at 561, the one k-point (¼, ¼, ¼) and 0.01 eV of Gaussian smearing. A learned potential proposed each route, and r²SCAN and HSE06 each relaxed its ends and its elastic band, unless a member's note says otherwise. The other hybrids are single points on HSE06's path, and the other functionals on r²SCAN's. Each member has its own lowest route, so the partner atoms can differ, as well as what the series changes. A route has a start and an end. Each is this route's own local minimum, with the reactants or the products side by side, and their lowest form can lie well under it. A site alone was relaxed once from the clean stack's structure, with no search for lower forms. Against 10 measured activation energies of H₂'s reaction with dangling bonds and of the H's loss, with zero-point terms, HSE06 was 0.35 eV off on average (16% of their size). That missed our marks, but beat predicting no change between like cases. The others' mean misses were: HISS 0.36 eV (17%), r²SCAN 0.39 eV (18%). At the Si and Ge of a channel, its barriers counted from H₂ in the gas were on average 0.33 eV too low (21%), and its energies to free an H atom 0.48 eV too high (18%). Some of the measured barriers count from H₂ dissolved in the oxide, which could move that first error by 0.1 eV (6%) either way. Those are all in Si, SiGe, SiC or SiO₂, and no other material's, passivant's or step's energy was checked. For Al₂O₃ on cation-terminated In₀.₅Ga₀.₅As(001), the HSE06 barrier for holes from In₀.₅Ga₀.₅As into amorphous Al₂O₃, as a mean over its interfaces, is 0.50 eV (19%) under one laboratory's measurement. For Al₂O₃ on cation-terminated In₀.₅Ga₀.₅As(001), the HSE06 barrier for electrons from the valence edge of In₀.₅Ga₀.₅As into amorphous Al₂O₃, as a mean over its interfaces, is 0.08 eV (2%) under the median of 2 laboratories' measurements. On Al₂O₃ on cation-terminated In₀.₅Ga₀.₅As(001): The disorder of so small a cell leaves a built-in field of about 0.5 V/nm in the film, in HSE06, which shifts its levels with depth."], "members": [{"member": "a dangling bond on Ga, backed by two As and one O, at H114, 0.5 Å into the In₀.₅Ga₀.₅As from interface 1, the upper cation-terminated (001) face of In₀.₅Ga₀.₅As under Al₂O₃", "note": "In HSE06 and r²SCAN H264 starts on In99 alone, and not midway in a bond.", "HSE06": 0.18, "HISS": 0.36, "r²SCAN": 0.11}, {"member": "a dangling bond on Ga, backed by two As and one O, at H122, 0.5 Å into the In₀.₅Ga₀.₅As from interface 2, the lower cation-terminated (001) face of In₀.₅Ga₀.₅As under Al₂O₃", "note": "In HSE06 and r²SCAN H264 starts on In7 alone, and not midway in a bond. The two paths differ in whether In7–O117 changes, so some of the functionals' spread may come from that.", "HSE06": 0.14, "HISS": 0.39, "r²SCAN": 0.1}], "agreement": {"margin": 0.05, "all methods": {"on_each_member's_sign": {"agree": 2, "disagree": 0}, "on_each_pair's_order": {"agree": 0, "disagree": 0, "too_close_to_tell": 1}}, "HISS against HSE06": {"on_each_member's_sign": {"agree": 2, "disagree": 0}, "on_each_pair's_order": {"agree": 0, "disagree": 0, "too_close_to_tell": 1}, "mean_difference": 0.215, "mean_absolute_difference_as_percent_of_the_mean_size": 134.4, "mean_absolute_difference_in_changes_between_members_as_percent_of_their_mean_size": null}, "r²SCAN against HSE06": {"on_each_member's_sign": {"agree": 2, "disagree": 0}, "on_each_pair's_order": {"agree": 0, "disagree": 0, "too_close_to_tell": 1}, "mean_difference": -0.055, "mean_absolute_difference_as_percent_of_the_mean_size": 34.4, "mean_absolute_difference_in_changes_between_members_as_percent_of_their_mean_size": null}}}]}